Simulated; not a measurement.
{"formula": "NaPO3NH3", "space_group": "P6_3", "property": "Bader charges", "method": {"name": "r²SCAN, with Bader's analysis of the density", "program": "our DFT code", "known_error": "In our tests on over 100 crystals, our DFT code's and VASP's mean charges of an element differed by 0.01 e in the median, and by about 0.3 e at most, in perchlorates, where our DFT code's match a calculation with all the electrons."}, "notes": ["A Bader charge is not an oxidation state: in a salt it's usually smaller, and in an alloy it also counts how the atoms share the space.", "Our own script averages the atoms' charges, and gives any maximum of the density on a bond between two like atoms of a non-metal or metalloid to those atoms.", "The remaining notes are on the crystal's structure and ground state.", "The gap in r²SCAN is typically 20 to 30% too narrow, by our tests."], "values": {"mean_charges_e": {"Na": 0.9, "P": 3.79, "O": -1.57, "N": -1.5, "H": 0.51}, "mean_basin_volumes_Å3": {"Na": 8.2, "P": 3.2, "O": 17.8, "N": 14.3, "H": 2.2}}, "structure": {"cell": {"a": 5.743, "c": 5.995}, "sites": [["Na", "2a", 0, 0, 0], ["P", "2b", "1/3", "2/3", 0.1901], ["O", "6c", 0.1495, 0.3739, 0.2485], ["N", "2b", "1/3", "2/3", 0.8923], ["H", "6c", 0.1549, 0.6473, 0.8314]], "relaxed_in": "r²SCAN", "starting_structure": "a calculated one from the Materials Project"}, "ground_state": {"method": "r²SCAN", "program": "our DFT code", "energy_above_hull_meV_per_atom": 0, "magnetic_order": "none"}, "run_times": {"this_property": ["Our DFT code, r²SCAN single point with Bader charges (18 atoms, 7×7×7 k-mesh): 26 s on 4 vCPUs (AMD EPYC)."]}}